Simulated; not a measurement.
{"formula": "Pd2MnGa", "space_group": "I4/mmm", "property": "altermagnetism and spin splitting", "method": {"name": "r²SCAN", "program": "dft", "known_error": "Its classing of a given order agreed with a second analysis for all 137 antiferromagnets in our tests, so it is as sure as the calculated order and structure."}, "notes": ["In the calculated order, spins are opposed in half of the Mn–Mn pairs at 4.30 Å and in all at 4.49 Å. The real crystal's pattern can be another.", "The remaining notes are on the crystal's structure and ground state.", "r²SCAN can give a metal moments that are too large, or that the real one lacks, and can choose the wrong order."], "structure": {"cell": {"a": 4.489, "c": 5.805}, "sites": [["Pd", "4d", 0, 0.5, 0.25], ["Mn", "2a", 0, 0, 0], ["Ga", "2b", 0, 0, 0.5]], "relaxed_in": "r²SCAN", "starting_structure": "a calculated one from the Alexandria database"}, "values": {"is_altermagnet": false, "largest_spin_moment_within_a_sphere_μB": 4.11}, "ground_state": {"method": "r²SCAN", "program": "dft", "energy_above_hull_meV_per_atom": 11, "magnetic_order": "antiferromagnetic"}, "notes_on_the_results": {"notes": ["It isn't an altermagnet, since a translation takes one spin's atoms to the other's, which makes the two spins' bands the same at every k-point. None of the orders that were searched is one.", "The remaining notes are on the crystal's structure and ground state.", "The crystal's relaxation began in space group Pmmn with 8 atoms in the primitive cell, and ended within 0.03 Å of the higher symmetry of space group I4/mmm."]}}